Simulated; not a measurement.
{"formula": "Ba2(PO4)I", "space_group": "P2_1/c", "property": "Bader charges", "method": {"name": "r²SCAN, with Bader's analysis of the density", "program": "our DFT code", "known_error": "In our tests on over 100 crystals, our DFT code's and VASP's mean charges of an element differed by 0.01 e in the median, and by about 0.3 e at most, in perchlorates, where our DFT code's match a calculation with all the electrons."}, "notes": ["A Bader charge is not an oxidation state: in a salt it's usually smaller, and in an alloy it also counts how the atoms share the space.", "Our own script averages the atoms' charges, and gives any maximum of the density on a bond between two like atoms of a non-metal or metalloid to those atoms.", "The values leave out spin–orbit coupling.", "The remaining notes are on the crystal's structure and ground state.", "The gap in r²SCAN is typically 20 to 30% too narrow, by our tests.", "With spin–orbit coupling a gap in r²SCAN is usually too narrow, so it needn't be nearer the real one than the gap without."], "caution": "The crystal's structure or ground state is in some doubt; see the notes after the results.", "structure": {"cell": {"a": 9.455, "b": 9.275, "c": 8.887, "beta": 111.42}, "sites": [["Ba", "4e", 0.1588, 0.1923, 0.0398], ["Ba", "4e", 0.2492, 0.6724, 0.9503], ["P", "4e", 0.0374, 0.5559, 0.2376], ["O", "4e", 0.0654, 0.1023, 0.7064], ["O", "4e", 0.0954, 0.5828, 0.4225], ["O", "4e", 0.1166, 0.6658, 0.1644], ["O", "4e", 0.1368, 0.0843, 0.3326], ["I", "4e", 0.4956, 0.0788, 0.7559]], "relaxed_in": "r²SCAN", "starting_structure": "a calculated one from the Materials Project"}, "values": {"mean_charges_e": {"Ba": 1.64, "P": 3.85, "O": -1.58, "I": -0.79}, "mean_basin_volumes_Å3": {"Ba": 26.6, "P": 2.8, "O": 16.4, "I": 59.2}}, "ground_state": {"method": "r²SCAN", "program": "our DFT code", "energy_above_hull_meV_per_atom": 0, "magnetic_order": "none"}, "notes_on_the_results": {"notes": ["The remaining notes are on the crystal's structure and ground state.", "The ground state's band edges weren't searched for again with spin–orbit coupling, so its gap with that may be too wide."]}, "run_times": {"this_property": ["Our DFT code, r²SCAN single point with Bader charges (32 atoms, 48 k-points): 34 s on 16 vCPUs (AMD EPYC)."]}}